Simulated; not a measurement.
{"formula": "Ra2ZnP2", "space_group": "Ibam", "property": "orbital make-up of the electronic states", "method": {"name": "r²SCAN+rVV10, with Löwdin's projections of the states", "program": "our DFT code", "known_error": "In our tests on 61 crystals, our DFT code and VASP agreed within 0.05 eV on a centre and 1 point on a share nine times in ten, but another choice of orbitals often changes a share by 10 to 60% of itself, and typically moves a centre by 0.1 eV, or by 0.3 for an early metal's d and 0.7 for a metal's p."}, "notes": ["Our DFT code projects the states on free atoms' orbitals, made orthogonal by Löwdin's method, and our own script averages over energy, so counts and shares are approximate.", "A shell's centre is the mean energy of the middle 80% of its filled states, over all its element's atoms, and its marks are the means around their 10% and 90% points. Its count includes its share of the bonds, so a formally empty shell has one too.", "In our tests against measurement (in arXiv:1505.05245 and arXiv:2007.11150), r²SCAN put the d states of Zn and Cd 1.6 to 3.2 eV too high.", "Energies are from the valence-band top, and states are counted down to −17 eV. A shell may have gaps between its marks, so its centre is a mean and needn't be a level. Weight in a distant band can pull a mark far out, and the centre too.", "The shares of the highest filled and the lowest empty state are means over any states that are degenerate with them. Those within 0.3 eV can differ, since a flatter band nearby can outweigh that state.", "The rest of the states lies in shells that aren't named, such as most elements' outer s, or in no orbital, as between the atoms. Most metals' empty p shells aren't projected on, so their neighbours' counts and shares take in part of that weight.", "The empty d shell of Ra is projected on for the shares, and not for the counts.", "The d shell of Ra is wide enough to take in part of the neighbours' states, so its weight in the filled states can be too high.", "The values leave out spin–orbit coupling.", "The remaining notes are on the crystal's structure and ground state.", "Nearly all the compounds of Ra from which the hull is built are copies of like elements' compounds, so a missing competing phase is likelier than usual."], "caution": "The crystal's structure or ground state is in some doubt; see the notes after the results.", "structure": {"cell": {"a": 6.914, "b": 13.519, "c": 6.468}, "sites": [["Ra", "8j", 0.1915, 0.3595, 0], ["Zn", "4a", 0, 0, 0.25], ["P", "8j", 0.1922, 0.1023, 0]], "relaxed_in": "r²SCAN+rVV10", "starting_structure": "a guess, made by putting other elements into another crystal's structure, with its cell estimated from like compounds, by learned potentials and a fit to DFT's volumes"}, "values": {"filled_shells": {"Zn 3d": {"electrons_per_atom": 10.0, "centre_eV": -6.88, "lower_mark_eV": -7.2, "upper_mark_eV": -6.7}, "P 3p": {"electrons_per_atom": 4.9, "centre_eV": -1.62, "lower_mark_eV": -4.2, "upper_mark_eV": -0.5}}, "shares_within_0.3_eV_of_the_valence_band_top_percent": {"P 3p": 86, "Ra 6d": 6, "Zn 3d": 2, "the rest": 6}, "shares_within_0.3_eV_of_the_conduction_band_bottom_percent": {"Ra 6d": 87, "P 3p": 7, "the rest": 5}, "shares_of_the_highest_filled_state_percent": {"P 3p": 91, "Zn 3d": 2, "Ra 6d": 2, "the rest": 5}, "shares_of_the_lowest_empty_state_percent": {"Ra 6d": 94, "P 3p": 4, "the rest": 2}}, "ground_state": {"method": "r²SCAN+rVV10", "program": "our DFT code", "energy_above_hull_meV_per_atom": 0, "magnetic_order": "none"}, "notes_on_the_results": {"notes": ["The remaining notes are on the crystal's structure and ground state.", "At its size, the gap in r²SCAN+rVV10 is typically 20 to 40% too narrow, by our tests, and can be under half the real one."]}, "run_times": {"this_property": ["Our DFT code, r²SCAN+rVV10 single point with density of states, 2 runs (10 atoms, 5×5×5 k-mesh, 10×10×10 k-mesh for the density of states): 42 to 48 s each on 16 vCPUs (Intel Xeon).", "Of these, the runs added for the analysis of the shells (methods run: r²SCAN+rVV10) used 13 vCPU-minutes.", "Of these, the runs added for the analysis of the band edges (methods run: r²SCAN+rVV10) used 11 vCPU-minutes.", "A calculation may also rest on runs that weren't added for it."]}}